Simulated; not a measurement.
{"formula": "C6H4AgN5", "space_group": "P-1", "property": "band gap under pressure", "method": {"name": "r²SCAN+rVV10, from cells of slightly less and more volume with the shape and atoms relaxed, at 0 K", "program": "dft", "known_error": "In our tests of r²SCAN on nine mostly stiff crystals without moments, the gap's dE/d ln V was on average 1.0 eV from the measured one and its dE/dP 7 meV per GPa, though a soft crystal's error per GPa can be many times that."}, "notes": ["Its molecules, chains or layers are only weakly bound to one another, so the modulus, and any slope per GPa, is rough.", "The remaining notes are on the crystal's structure and ground state.", "The gap in r²SCAN+rVV10 is typically 20 to 30% too narrow, by our tests."], "caution": "Some of these results are doubtful; see the notes after them.", "structure": {"cell": {"a": 6.23, "b": 7.463, "c": 7.937, "alpha": 77.89, "beta": 77.11, "gamma": 67.68}, "sites": [["Ag", "2i", 0.2204, 0.1534, 0.4001], ["C", "2i", 0.008, 0.2815, 0.9505], ["C", "2i", 0.1168, 0.5667, 0.1659], ["C", "2i", 0.12, 0.8022, 0.8978], ["C", "2i", 0.2237, 0.4579, 0.6633], ["C", "2i", 0.2516, 0.2236, 0.9207], ["C", "2i", 0.3616, 0.3111, 0.7734], ["N", "2i", 0.0123, 0.478, 0.3046], ["N", "2i", 0.0296, 0.9153, 0.7568], ["N", "2i", 0.2118, 0.9505, 0.6499], ["N", "2i", 0.3501, 0.7689, 0.8798], ["N", "2i", 0.4024, 0.8628, 0.724], ["H", "2i", 0.3074, 0.5098, 0.1412], ["H", "2i", 0.301, 0.5317, 0.547], ["H", "2i", 0.3521, 0.1131, 1.013], ["H", "2i", 0.4483, 0.7342, 0.2543]], "relaxed_in": "r²SCAN+rVV10", "starting_structure": "a measured one from the Crystallography Open Database"}, "values": {"gap_slope_with_pressure_meV_per_GPa": -60.9, "gap_slope_with_log_volume_eV": 0.91, "least_direct_gap_slope_with_log_volume_eV": 0.85, "hydrostatic_bulk_modulus_GPa": 14.9}, "ground_state": {"method": "r²SCAN+rVV10", "program": "dft", "energy_above_hull_meV_per_atom": 303, "band_gap_eV": 2.88, "magnetic_order": "none"}, "notes_on_the_results": {"notes": ["With 2% less and more volume (steps of 0.02 in ln V), and the shape and atoms relaxed, the pressure changes by +0.33 and −0.27 GPa, which is a bulk modulus of 14.9 GPa. Each 1% of volume changes a by 0.12%, b by 0.57% and c by 0.19%, and the angles too.", "The r²SCAN+rVV10 gap changes by −20 meV when squeezed and by +17 meV when stretched, so dE/d ln V is 0.91 eV and dE/dP is −60.9 meV per GPa.", "The least direct gap changes by −18 meV when squeezed and by +16 meV when stretched, so its dE/d ln V is 0.85 eV and its dE/dP is −57.2 meV per GPa.", "A slope of under 1 eV in the volume is within the method's error, so even its sign is unsure.", "The remaining notes are on the crystal's structure and ground state.", "Its volume ends 7% smaller than in the measured structure from which it began. The calculation leaves out thermal and zero-point expansion."]}, "run_times": {"this_property": ["r²SCAN+rVV10 relaxation in a fixed cell, 11 runs (32 atoms, 120 k-points): from 15 s (1 step) to 59 s (10 steps) on 16 vCPUs (AMD EPYC), summing to 8.4 min.", "r²SCAN+rVV10 single point with band energies, 3 runs (32 atoms, 36 k-points, bands at 77 k-points): 12 to 22 s each on 16 vCPUs, summing to 47 s.", "Together these used 2.5 vCPU-hours."]}}